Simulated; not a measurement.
{"formula": "Na2CaZrSi2O7F2", "space_group": "P2_1/c", "property": "point defect", "of": {"defect": "F vacancy", "site": ["F", "4e", 0.1331, 0.611, 0.5168]}, "method": {"name": "HSE06 supercell at one k-point, with the atoms held where r²SCAN left them after a search in PBEsol, and corrected for its size", "program": "VASP 6.6.1, with our DFT code for the band gap and the permittivities, and pydefect 0.10.1 for the correction", "known_error": "Seven anion vacancies' levels were 0.5 eV from measured ones on average."}, "notes": ["The remaining notes are on the crystal's structure and ground state.", "The gap in r²SCAN is typically 20 to 30% too narrow, by our tests."], "caution": "Some of these results are doubtful; see the notes after them.", "values": {"host_band_gap_eV": 6.73, "stable_charges": [1, 0, -1], "transition_levels": [{"charges": "+1/0", "above_valence_band_eV": 5.42, "below_conduction_band_eV": 1.31}, {"charges": "0/-1", "above_valence_band_eV": 6.71, "below_conduction_band_eV": 0.03}]}, "structure": {"cell": {"a": 7.276, "b": 10.495, "c": 10.018, "beta": 89.93}, "sites": [["Na", "4e", 0.1139, 0.0743, 0.1182], ["Na", "4e", 0.3721, 0.5648, 0.3781], ["Ca", "4e", 0.1278, 0.7017, 0.1076], ["Zr", "4e", 0.3735, 0.197, 0.3892], ["Si", "4e", 0.097, 0.1193, 0.6697], ["Si", "4e", 0.3457, 0.6203, 0.8345], ["O", "4e", 0.1253, 0.6507, 0.8382], ["O", "4e", 0.1343, 0.5194, 0.226], ["O", "4e", 0.1625, 0.143, 0.5156], ["O", "4e", 0.1666, 0.2363, 0.7648], ["O", "4e", 0.381, 0.0245, 0.2861], ["O", "4e", 0.4126, 0.6464, 0.9859], ["O", "4e", 0.4221, 0.7285, 0.7333], ["F", "4e", 0.1331, 0.611, 0.5168], ["F", "4e", 0.3742, 0.1267, 0.9879]], "relaxed_in": "r²SCAN", "starting_structure": "a measured one from the Crystallography Open Database"}, "ground_state": {"method": "r²SCAN", "program": "our DFT code", "energy_above_hull_meV_per_atom": 0, "magnetic_order": "none"}, "notes_on_the_results": {"notes": ["Charges from +1 to −1 were calculated, in a supercell of 120 atoms whose images lie 12.4 Å apart. There, at one mean-value k-point, away from Γ, VASP relaxed seven defect structures with PBEsol, and then, with r²SCAN, the best at each charge that the defect held. A relaxation stops, often at its first step in the second functional, once it is predicted to gain under 4 meV more in the first or 8 meV in the second, and that gain is counted. One that runs out of steps may have up to 50 meV left. The size correction (after Kumagai and Oba) uses a static permittivity of 7.4 to 13.1 by axis. Of two sites it is on the one that is lowest at a charge of +1, by 0.16 eV in PBEsol. Its other charges were started only there, and on another site its levels may differ.", "VASP then ran HSE06 on three of the defect's structures and on the perfect cell, with the atoms held. Those are the states that were stable in r²SCAN or might become so, and the hybrid hasn't tested any other charge. The valence-band top is the perfect cell's highest level, moved by r²SCAN's step from its k-point to the true top, and the gap of 6.7 eV is HSE06's by our DFT code.", "As the Fermi level rises through the gap, the defect's charge goes from +1 to 0, then −1. (+1/0) lies 5.42 eV above the valence-band top and 1.31 eV below the conduction-band bottom. (0/−1) lies 6.71 eV above the valence-band top and 0.03 eV below the conduction-band bottom.", "Counting from the valence-band top, the study from r²SCAN's energies, in the same gap, has (+1/0) at 5.34 eV; (0/−1) at 6.61 eV. Not all of that study's levels are settled.", "At a charge of +1, its nearest Ca (at first 2.17 Å away) moves about 0.1 Å outwards, and its 3 nearest Na (at first 2.20 to 2.28 Å away) move about 0.25 Å outwards. At a charge of 0, with one unpaired electron and 41% of the atoms' spin on one Ca and one Na, its nearest Ca (at first 2.17 Å away) moves about 0.05 Å inwards, and its 3 nearest Na (at first 2.20 to 2.28 Å away) move about 0.05 Å outwards. At a charge of −1, its nearest Ca (at first 2.17 Å away) moves about 0.05 Å inwards, and its 3 nearest Na (at first 2.20 to 2.28 Å away) move by under 0.05 Å on average.", "The level (0/−1) lies so near the conduction-band bottom that the charge −1 may not be stable. In the study in r²SCAN, the last electron at a charge of −1 is bound hardly more deeply, if at all, than one that traps itself in the perfect crystal, which gains 1.04 eV with its self-interaction avoided. So it may belong or pass to the host, and that charge may not be stable. HSE06 often makes so wide a gap too narrow, by a few tenths of an eV or, in the widest, by over 2 eV, so levels may lie further from one edge or both than is given, and one just inside the true gap may be missed."]}, "run_times": {"this_property": ["Our DFT code, r²SCAN single point (60 atoms, 16 k-points): 8 s on 16 vCPUs (AMD EPYC).", "Our DFT code, HSE06 single point with band energies (60 atoms, 12 k-points, bands at 3 k-points): 5.2 min on 32 vCPUs (Intel Xeon).", "Our DFT code, r²SCAN single point with band energies (60 atoms, 36 k-points, bands at 4 k-points): 39 s on 16 vCPUs (Intel Xeon).", "Our DFT code, r²SCAN DFPT Γ-point phonons, permittivity and Born charges with their ground state (60 atoms, 16 k-points, further k-points of its own for the field's response): 7.2 min on 16 vCPUs (Intel Xeon).", "pydefect, finite-size charge corrections, 8 runs: 2 to 4 s each on 4 vCPUs (AMD EPYC), summing to 21 s.", "Its runs, timed or not, include those on the perfect crystal, and the semilocal search for the defect's structures."]}}